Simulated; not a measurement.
{"formula": "Rb3PbCr2Cl9", "space_group": "C2", "property": "effective masses", "method": {"name": "r²SCAN+U+rVV10 without spin–orbit coupling or phonons, as the bare bands' conductivity masses, averaged over each edge's carriers at 300 K", "program": "The DFT code and BoltzTraP2 26.3.1", "known_error": "We have no test on magnets, whose masses depend strongly on the functional and the U."}, "notes": ["A carrier's mass is the harmonic mean over directions.", "The distance to the next band is the least at one k-point, among the states within 0.1 eV of the edge.", "A density-of-states mass is that of one band with both spins which would hold as many carriers.", "Spin–orbit coupling on its heavy atoms can change the masses markedly.", "The moments are held in their order, which a real crystal may have lost at 300 K. Another order, even of nearly the same energy, can halve or double a heavy mass.", "These masses can depend strongly on the U, and with the same U two codes differed by a quarter in one of our tests. Real carriers in such a crystal may hop as small polarons, which are left out.", "Coordinates of k are in the reciprocal axes of the conventional cell.", "The remaining notes are on the crystal's structure and ground state.", "In our tests on five chlorides and bromides, the gap in r²SCAN with a U was up to 1.5 eV too narrow.", "r²SCAN+U+rVV10 can choose the wrong magnetic order, or give one to a crystal that really has none.", "With a U, an order of the d orbitals can distort a crystal far more than it really does."], "caution": "Some of these results are doubtful; see the notes after them.", "structure": {"cell": {"a": 12.347, "b": 7.498, "c": 9.006, "beta": 91.69}, "sites": [["Rb", "2a", 0, 0, 0], ["Rb", "4c", 0.1602, 0.5195, 0.6634], ["Pb", "2b", 0, 0.0253, 0.5], ["Cr", "4c", 0.1648, 0.5129, 0.1489], ["Cl", "2a", 0, 0.4426, 0], ["Cl", "4c", 0.0745, 0.766, 0.3151], ["Cl", "4c", 0.1122, 0.2999, 0.3333], ["Cl", "4c", 0.1711, 0.0725, 0.7085], ["Cl", "4c", 0.2212, 0.7286, 0.9745]], "relaxed_in": "r²SCAN+U+rVV10 (U = 1 eV on Cr)", "starting_structure": "a calculated one from the Alexandria database"}, "values": {"electron_mass_mₑ": 1.2, "electron_masses_by_direction_mₑ": {"along [101]": 0.5, "at 19° from [10−1]": 3.4, "along b": 5.6}, "electron_density_of_states_mass_mₑ": 2.0, "effective_density_of_conduction_states_at_300_K_per_cm3": 7.2e+19, "conduction_bottom_at": "near k = (0, 0.66, 0.5)", "distance_to_the_next_conduction_band_of_its_spin_eV": 0.53, "distance_to_the_conduction_bottom_of_the_other_spin_eV": 1.65, "hole_mass_mₑ": 1.6, "hole_masses_by_direction_mₑ": {"along b": 1.3, "at 8° from the normal to the ab plane": 1.4, "at 8° from a": 3.0}, "hole_density_of_states_mass_mₑ": 0.99, "effective_density_of_valence_states_at_300_K_per_cm3": 2.5e+19, "valence_top_at": "zone-boundary point k = (1, 0, −0.5)", "distance_to_the_next_valence_band_of_its_spin_eV": 0.39, "distance_to_the_valence_top_of_the_other_spin_eV": 2.09}, "ground_state": {"method": "r²SCAN+U+rVV10", "program": "dft", "energy_above_hull_meV_per_atom": 34, "magnetic_order": "ferromagnetic"}, "notes_on_the_results": {"notes": ["The gap of these bands, 0.96 eV, is well under HSE06's, 2.44, but HSE06 can overstate the gaps of such compounds, so either may be the nearer.", "The remaining notes are on the crystal's structure and ground state.", "The crystal's relaxation moved far from the starting structure.", "The crystal's relaxation began in space group P-3m1 with 15 atoms in the primitive cell, and didn't keep that symmetry.", "The gap depends on the magnetic order: on the k-points of the final runs in r²SCAN+U+rVV10, an order with opposed spins at +2.6 meV per Cr has a gap about 0.4 eV wider than the given order's."]}, "run_times": {"this_property": ["r²SCAN+U+rVV10 single point with band energies, 6 runs (15 atoms, 120 k-points, spin-polarised): from 20 s (bands at 1 k-point) to 3.5 min (bands at 320 k-points) on 16 vCPUs (Intel Xeon), summing to 12 min.", "BoltzTraP2, band interpolation and Boltzmann transport (15 atoms, 4 bands, 547 irreducible k-points): 4 s on 4 vCPUs (Intel Xeon).", "Together these used 3.3 vCPU-hours."]}}